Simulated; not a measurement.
{"formula": "CaTh(PO4)2", "space_group": "P-1", "property": "relaxed structure and formation energy", "method": {"name": "r²SCAN", "program": "our DFT code", "known_error": "On oxides and halides in our tests, it missed measured formation enthalpies by 0.07 eV per atom and volumes by 1% on average. Its competing phases and elements may have used any of our builds. Put on one zero, their energies agreed within 0.13 meV per atom in nine of ten, but about one magnetic run in fifty ended in another state."}, "notes": ["A learned potential took the relaxation's first steps, and DFT finished it. No distortion of lower symmetry was looked for, except any that an order of spins or orbitals brings, so the crystal may be unstable against one.", "The values with spin–orbit coupling rest on a further run, with no atom moved. All the others leave it out. In our tests on ThN and ThTe, the coupling raised the formation energy by 0.01 eV per atom in our DFT code, but by 0.06 and 0.03 in VASP.", "The hull is built from a list of measured and predicted phases of these elements, in the same method. Most of those were relaxed by a learned potential and then loosely by DFT, which in a few left the potential's cell as it was.", "In our tests the cohesive energies of Th to Cm missed by up to 1 eV per atom.", "A label such as P1 counts that element's sites, in the structure's order.", "The formation energy is relative to fcc Ca, fcc Th, black P (measured enthalpies usually start from red P or else from white P, which lies higher) and O₂ molecules.", "Thorium has no stable isotope, so this crystal is radioactive.", "The gap in r²SCAN is typically 20 to 30% too narrow, by our tests."], "structure": {"cell": {"a": 6.39, "b": 6.667, "c": 6.939, "alpha": 88.6, "beta": 88.4, "gamma": 76.78}, "sites": [["Ca", "2i", 0.0848, 0.2137, 0.1506], ["Th", "2i", 0.3829, 0.2741, 0.6713], ["P", "2i", 0.12, 0.6978, 0.3388], ["P", "2i", 0.3919, 0.8014, 0.8305], ["O", "2i", 0.0047, 0.6126, 0.1777], ["O", "2i", 0.0556, 0.2392, 0.5035], ["O", "2i", 0.2066, 0.9863, 0.8761], ["O", "2i", 0.2292, 0.8706, 0.2724], ["O", "2i", 0.293, 0.6177, 0.7974], ["O", "2i", 0.3151, 0.5321, 0.4102], ["O", "2i", 0.4344, 0.2487, 0.0162], ["O", "2i", 0.4992, 0.127, 0.354]], "relaxed_in": "r²SCAN", "before_relaxation": {"source": "a calculated one from the Alexandria database", "space_group": "P-1", "cell": {"a": 6.431, "b": 6.741, "c": 7, "alpha": 88.56, "beta": 88.5, "gamma": 76.67}, "sites": [["Ca", "2i", 0.0838, 0.2117, 0.1503], ["Th", "2i", 0.3842, 0.2752, 0.6704], ["P", "2i", 0.1184, 0.6977, 0.3403], ["P", "2i", 0.3939, 0.801, 0.831], ["O", "2i", 0.0023, 0.6129, 0.1793], ["O", "2i", 0.0584, 0.2383, 0.5034], ["O", "2i", 0.2064, 0.984, 0.8764], ["O", "2i", 0.2297, 0.8685, 0.2736], ["O", "2i", 0.2972, 0.6161, 0.7988], ["O", "2i", 0.3139, 0.5325, 0.4131], ["O", "2i", 0.4324, 0.2472, 0.0148], ["O", "2i", 0.4977, 0.1271, 0.3535]]}}, "values": {"formation_energy_eV_per_atom": -3.218, "energy_above_hull_meV_per_atom": 0, "cohesive_energy_eV_per_atom": 6.34, "band_gap_eV": 5.34, "gap_is_direct": false, "least_direct_gap_eV": 5.36, "density_g_per_cm3": 5.34, "volume_Å3_per_atom": 11.98, "magnetic_order": "none", "formation_energy_with_spin_orbit_eV_per_atom": -3.218, "band_gap_with_spin_orbit_eV": 5.3, "least_direct_gap_with_spin_orbit_eV": 5.32, "dimensions_of_bonding": 3, "is_polar": false, "nearest_neighbours_Å": {"P–O": 1.53, "Ca–O": 2.4, "Th–O": 2.41}, "neighbours": {"Ca": "9 O (8 at 2.40 to 2.60 and 1 at 2.97 Å) [1 more O at 3.42 Å]", "Th": "10 O at 2.41 to 2.78 Å", "P1 and P2": "4 O at 1.53 to 1.56 Å", "O1 and O3": "1 P at 1.53 to 1.54 Å, 2 Ca at 2.46 to 2.60 Å and 1 Th at 2.62 to 2.78 Å", "O2, O4, O5 and O7": "1 P at 1.53 to 1.54 Å, 1 Ca at 2.40 to 2.46 Å and 1 Th at 2.41 to 2.48 Å", "O6": "1 P at 1.55 Å and 2 Th at 2.45 and 2.60 Å", "O8": "1 P at 1.56 Å, 2 Th at 2.46 and 2.62 Å and 1 Ca at 2.97 Å"}, "shortest_distances_of_other_pairs_Å": {"Ca–P": 3.07, "Ca–Th": 3.84, "Ca–Ca": 3.94}, "lowest_mixture_of_other_formulas": [{"formula": "Th4(PO4)4(P2O7)", "space_group": "Pmc2_1", "share_of_atoms": 0.611, "formation_energy_eV_per_atom": -3.131, "structure_is_from": "the Materials Project"}, {"formula": "Ca3(PO4)2", "space_group": "R3", "share_of_atoms": 0.361, "formation_energy_eV_per_atom": -3.138, "structure_is_from": "the Materials Project"}, {"formula": "ThO2", "space_group": "Fm-3m", "share_of_atoms": 0.028, "formation_energy_eV_per_atom": -4.194, "structure_is_from": "the Materials Project"}], "energy_above_that_mixture_meV_per_atom": -55}, "measured": ["Measured on CaTh(PO4)2 (brabantite, monazite type, P21/c): density 5.26 g/cm³ (X-ray density, unheated natural mineral, X-ray diffraction).", "Measured on CaTh(PO4)2 (brabantite, monazite type, P21/c): density 5.27 g/cm³ (calculated from cell)."], "notes_on_the_results": {"notes": ["Through its 9 O, Ca shares a face with 1 Th, edges with 2 Ca, 3 Th and 2 P, and corners with 1 Th and 5 P. Through its 10 O, Th shares a face with 1 Ca, edges with 3 Ca, 2 Th and 3 P, and corners with 1 Ca and 4 P. Through its 4 O, P1 shares edges with 2 Th, and corners with 4 Ca and 1 Th. Through its 4 O, P2 shares edges with 2 Ca and 1 Th, and corners with 1 Ca and 3 Th.", "Another structure of this formula, one from our own calculations in space group I-4m2, is level with the crystal, and its volume is about 7% larger.", "The relaxed crystal is itself among the listed phases, one built by analogy with a form of CaNpP₂O₈.", "No moments survive from a start with parallel spins.", "The band gap is indirect, from the zone-boundary point k = (0.5, 0, 0.5) to a point near k = (0.34, −0.23, 0.37). At their nearest, the two edges' k-points lie 0.27 Å⁻¹ apart. The least direct gap lies at the zone-boundary point k = (0.5, 0, 0.5). Here k is in the reciprocal axes of the conventional cell."]}, "run_times": {"relaxation_and_ground_state": ["The learned potential PET-MAD, first guess at the structure, which DFT may not use (24 atoms): 10 s on 4 vCPUs (AMD EPYC).", "Our DFT code, r²SCAN single point, 2 runs (24 atoms): 13 s (36 k-points, spin-polarised) and 34 s (144 k-points) on 16 vCPUs (Intel Xeon).", "Our DFT code, r²SCAN single point (24 atoms, 3×3×3 k-mesh): 9 s on 4 vCPUs (Intel Xeon).", "Our DFT code, r²SCAN relaxation (24 atoms, 36 k-points, 6 steps): 15 s on 16 vCPUs (Intel Xeon).", "Our DFT code, r²SCAN single point with band energies, 2 runs (24 atoms, 36 k-points): 25 s (bands at 140 k-points) and 26 s (bands at 53 k-points) on 16 vCPUs (Intel Xeon).", "Our DFT code, r²SCAN+SOC single point with band energies (24 atoms, 3×3×3 k-mesh, bands at 14 k-points): 43 s on 16 vCPUs (Intel Xeon).", "Together these used 43 vCPU-minutes."]}}